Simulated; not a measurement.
{"formula": "Cs2Y2US6", "space_group": "C2/m", "property": "band gap", "method": {"name": "HSE06, without phonons or spin–orbit coupling", "program": "dft", "known_error": "We have no test on such magnets, and in our tests on four magnetic dioxides of actinides HSE06 missed the measured gap by 0.3 eV on average."}, "notes": ["Whether the gap is direct is judged in the zone of the magnetic cell, which is twice as large as the crystal's primitive cell and folds its bands.", "Spin–orbit coupling, which is left out, splits a partly filled f shell, and may change this gap markedly.", "The remaining notes are on the crystal's structure and ground state.", "A partly filled 5f shell has several states in r²SCAN, and a calculation can end in one that is up to 0.1 eV per atom above the lowest, with another gap and another ranking of the magnetic orders.", "The ground state's moments on uranium are the spins alone, without the orbital moments that spin–orbit coupling brings. The real moments on uranium, and their order, may be quite different, or they may vanish.", "r²SCAN puts the filled 5f levels of uranium too high and the empty ones too low, so the real gap may be much wider than r²SCAN's.", "r²SCAN+rVV10 can choose the wrong magnetic order, or give one to a crystal that really has none."], "caution": "The crystal's structure or ground state is in some doubt; see the notes after the results.", "values": {"band_gap_eV": 2.84, "gap_type": "direct", "least_direct_gap_eV": 2.84, "band_gap_with_spin_orbit_eV": null}, "structure": {"cell": {"a": 6.96, "b": 12.091, "c": 8.495, "beta": 106.2}, "sites": [["Cs", "4g", 0, 0.1682, 0], ["Y", "4h", 0, 0.3333, 0.5], ["U", "2c", 0, 0, 0.5], ["S", "4i", 0.2686, 0, 0.3216], ["S", "8j", 0.225, 0.1657, 0.6787]], "relaxed_in": "r²SCAN+rVV10", "starting_structure": "a calculated one from the Alexandria database"}, "ground_state": {"method": "r²SCAN+rVV10", "program": "dft", "energy_above_hull_meV_per_atom": 0, "band_gap_eV": 0.96, "band_gap_with_spin_orbit_eV": 0.84, "magnetic_order": "antiferromagnetic"}, "notes_on_the_results": {"notes": ["HSE06 with spin–orbit coupling isn't set up here for magnets. The change that the coupling makes in r²SCAN+rVV10 would leave a gap of 2.72 eV, but what it does to this partly filled shell there needn't hold in HSE06.", "The remaining notes are on the crystal's structure and ground state.", "In its magnetic order, a distortion strains the crystal by up to 0.3%, which is averaged out in the structure that is given."]}, "run_times": {"this_property": ["HSE06 single point with band energies, 2 runs (22 atoms, 12 k-points, bands at 8 k-points, spin-polarised): 15 to 33 min each on 32 vCPUs.", "PBEsol+U single point, 2 runs (22 atoms, 6 k-points, spin-polarised): 10 s to 2.2 min each on 4 vCPUs (AMD EPYC).", "PBEsol+U search for the lowest filling of the orbitals (22 atoms, 6 k-points, spin-polarised, light settings): 3.7 min on 4 vCPUs (AMD EPYC).", "Together these used 26 vCPU-hours."]}}